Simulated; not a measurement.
{"formula": "Y2HfRh3", "space_group": "P-3m1", "property": "Bader charges", "method": {"name": "r²SCAN, with Bader's analysis of the density", "program": "our DFT code", "known_error": "In our tests on over 100 crystals, our DFT code's and VASP's mean charges of an element differed by 0.01 e in the median, and by about 0.3 e at most, in perchlorates, where our DFT code's match a calculation with all the electrons."}, "notes": ["Sites are numbered by element in the order of the structure's list, and are given only where an element's atoms differ by 0.05 e or more.", "A Bader charge is not an oxidation state: in a salt it's usually smaller, and in an alloy it also counts how the atoms share the space.", "Our own script averages the atoms' charges, and gives any maximum of the density on a bond between two like atoms of a non-metal or metalloid to those atoms.", "Electrons between the atoms, as in an electride, count as an atom's unless the density has a maximum there.", "The values leave out spin–orbit coupling."], "values": {"mean_charges_e": {"Y": 1.62, "Hf": 1.58, "Rh": -1.61}, "charges_of_unlike_sites_e": {"Rh1": -1.71, "Rh2": -1.55}, "mean_basin_volumes_Å3": {"Y": 14.0, "Hf": 14.5, "Rh": 23.8}}, "structure": {"cell": {"a": 4.722, "c": 5.904}, "sites": [["Y", "2d", "1/3", "2/3", 0.3339], ["Hf", "1a", 0, 0, 0], ["Rh", "1b", 0, 0, 0.5], ["Rh", "2d", "1/3", "2/3", 0.8595]], "relaxed_in": "r²SCAN", "starting_structure": "a calculated one from the Alexandria database"}, "ground_state": {"method": "r²SCAN", "program": "our DFT code", "energy_above_hull_meV_per_atom": 39, "magnetic_order": "none"}, "run_times": {"this_property": ["Our DFT code, r²SCAN single point with Bader charges (6 atoms, 972 k-points): 24 s on 4 vCPUs (Intel Xeon)."]}}